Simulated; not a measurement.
{"formula": "KH3Se2O6", "space_group": "Pbcn", "property": "relaxed structure and ground state", "method": {"name": "PBEsol", "program": "dft", "in_general": "The crystal is relaxed with density functional theory in a plane-wave PAW code, using PBEsol, a GGA functional, with spin. DFT starts from a learned potential's guess (PET-MAD or PET-OMat) where that lies near the starting structure, and from the starting structure too where the guess goes far. A few collinear magnetic orders are tried wherever a moment survives, and the relaxation keeps the starting symmetry unless such an order lowers it. All this is at 0 K, for perfectly ordered crystals, without zero-point energy, spin–orbit coupling, a Hubbard U or long-range dispersion forces.", "caveats": ["In the real crystal, the H of each of the shortest hydrogen bonds lies in one of two places at random. Here it lies midway between them."]}, "values": {"volume_Å3_per_atom": 13.2, "density_g_per_cm3": 3.1, "formation_energy_eV_per_atom": -1.126, "band_gap_eV": 4.58, "least_direct_gap_eV": 4.58, "magnetic_order": "none"}, "structure": {"cell": {"a": 15.985, "b": 6.263, "c": 6.331}, "sites": [["K", "4c", 0, 0.1907, 0.25], ["H", "4c", 0, 0.623, 0.25], ["H", "8d", 0.1696, 0.0555, 0.5299], ["Se", "8d", 0.151, 0.3083, 0.7938], ["O", "8d", 0.0645, 0.3887, 0.6486], ["O", "8d", 0.11, 0.1047, 0.9332], ["O", "8d", 0.2072, 0.1756, 0.5935]], "relaxed_in": "PBEsol", "starting_structure": "a calculated one from the Materials Project", "before_relaxation": {"space_group": "Pbcn", "cell": {"a": 16.252, "b": 6.403, "c": 6.478}, "sites": [["K", "4c", 0, 0.1886, 0.25], ["H", "4c", 0, 0.6233, 0.25], ["H", "8d", 0.172, 0.0585, 0.531], ["Se", "8d", 0.1502, 0.308, 0.7908], ["O", "8d", 0.0634, 0.3866, 0.6491], ["O", "8d", 0.1112, 0.1091, 0.9328], ["O", "8d", 0.2069, 0.1785, 0.5914]]}}, "notes_on_the_results": {"notes": ["Relaxed KH₃Se₂O₆: space group Pbcn, 48 atoms in the primitive cell, 13.20 Å³ per atom, 3.10 g/cm³", "Neighbours: K has 8 O at 2.72 to 2.99 Å. H1 has 2 O at 1.22 Å (173° apart). H2 has 1 O at 1.04 Å, and faces 1 O at 1.51 Å (O–H···O 175°). Se has 3 O (1 at 1.68, 1 at 1.74 and 1 at 1.76 Å) [SeO₃ trigonal pyramid]. O1 has 1 H at 1.22 Å, 1 Se at 1.74 Å and 2 K at 2.90 and 2.99 Å. O2 has 1 H at 1.51 Å on another atom, 1 Se at 1.68 Å and 2 K at 2.72 and 2.80 Å. O3 has 1 H at 1.04 Å and 1 Se at 1.76 Å. The shortest K–K distance is 3.97 Å.", "The strongest bonds, judged by their lengths, form layers, and the shortest contact between those is Se–O at 2.96 Å.", "Formation energy: −1.126 eV per atom, from bcc K (space group Im-3m), H₂ molecules, trigonal Se (space group P3_121) and O₂ molecules.", "Magnetism: no moments survive from a start with parallel spins.", "Band gap (PBEsol): 4.58 eV, direct, at Γ."]}, "run_times": {"this_calculation": ["The learned potential PET-MAD, first guess at the structure, which DFT may not use (48 atoms): 16 s on 4 vCPUs (AMD EPYC).", "PBEsol single point (48 atoms, 18 k-points, spin-polarised): 3.0 min on 4 vCPUs (Intel Xeon).", "PBEsol relaxation, 2 runs (48 atoms): 10 s (60 k-points, 2 steps) and 20 s (18 k-points, 11 steps) on 16 vCPUs.", "PBEsol single point with band energies, 2 runs (48 atoms, 18 k-points): 20 s (bands at 36 k-points) and 22 s (bands at 12 k-points) on 16 vCPUs (AMD EPYC).", "Together these used 32 vCPU-minutes."]}}